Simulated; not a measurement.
{"formula": "Ca2MgBi2", "space_group": "Cmc2_1", "property": "large polarons", "method": {"name": "r²SCAN+rVV10, by Fröhlich's model and Feynman's solution of it, from the band masses, the Born charges and the vibrations at Γ, with the response to a field in r²SCAN", "program": "dft", "known_error": "In our tests on six simple semiconductors and halides, the electrons' coupling lay within 20% of the value that follows from measurements in five (listed by Devreese, arXiv:cond-mat/0004497) and was half of it in CuCl (whose measured phonon we took from memory), and holes, edges of d or f bands and compounds of Pb, Bi or Po weren't tested."}, "notes": ["Spin–orbit coupling is left out. Where an edge is made of the levels of Bi, other than s levels, it can change that carrier's mass severalfold, and the other values change with the mass.", "Masses are in electron masses, at the polar phonons' energy from each band edge, and α is the Fröhlich coupling. The model leaves out short-range forces, which can trap a carrier whatever its α.", "Here k is in the reciprocal vectors of the cell that is given.", "The remaining notes are on the crystal's structure and ground state.", "The ground state's two gaps alone don't show whether spin–orbit coupling has inverted the bands.", "Without spin–orbit coupling, the gap in r²SCAN+rVV10 of a compound of Pb, Bi or Po can be far wider than the real one, as it is in PbTe and Bi₂Te₃.", "With spin–orbit coupling a gap in r²SCAN+rVV10 is usually too narrow, unless the bands are inverted, so it needn't be nearer the real one than the gap without."], "caution": "Some of these results are doubtful; see the notes after them.", "values": {"electron_frohlich_coupling": 0.637, "electron_polaron_binding_meV": 13, "electron_polaron_mass_m_e": 0.33, "hole_frohlich_coupling": 0.493, "hole_polaron_binding_meV": 10, "hole_polaron_mass_m_e": 0.22, "mean_longitudinal_polar_phonon_meV": 20}, "structure": {"cell": {"a": 4.726, "b": 17.624, "c": 7.444}, "sites": [["Ca", "4a", 0, 0.023, 0], ["Ca", "4a", 0, 0.1982, 0.3198], ["Mg", "4a", 0, 0.401, 0.1697], ["Bi", "4a", 0, 0.178, 0.7752], ["Bi", "4a", 0, 0.433, 0.7798]], "relaxed_in": "r²SCAN+rVV10", "starting_structure": "a calculated one from the Open Quantum Materials Database"}, "ground_state": {"method": "r²SCAN+rVV10", "program": "dft", "energy_above_hull_meV_per_atom": 0, "magnetic_order": "none"}, "notes_on_the_results": {"notes": ["ε∞ is 11.07 and ε₀ is 19.2, and 1/ε∞ − 1/ε₀, as a mean over directions, is 0.0381. The longitudinal polar modes that screen most lie between 11 and 29 meV.", "Electrons, at the zone-boundary point k = (0, 1, 0): the conductivity mass is 0.29, and α uses ⟨√m⟩² = 0.38. Summed over the polar modes, α is 0.64, and with a mean phonon of 20 meV the length √(ħ/2mω) is 22.8 Å. The polaron is bound by 12.6 meV, and its mass is 0.33. With the band's anisotropy, the coupling is taken to add to the polaron's mass as α = 0.81 would in a round band. By direction and band, the masses run from about 0.12 to 0.87 or more, so one mass stands for them only roughly.", "Holes, at Γ: the conductivity mass is 0.19, and α uses ⟨√m⟩² = 0.27. Summed over the polar modes, α is 0.49, and with a mean phonon of 21 meV the length √(ħ/2mω) is 25.9 Å. The polaron is bound by 10.4 meV, and its mass is 0.22. With the band's anisotropy, the coupling is taken to add to the polaron's mass as α = 0.80 would in a round band. By direction and band, the masses run from about 0.071 to 0.80 or more, so one mass stands for them only roughly.", "With so narrow a calculated gap, ε∞ and a light band's mass can be far off, and the polarons' values with them.", "Spin–orbit coupling more than halves the gap in r²SCAN+rVV10, so these values, which leave it out, may be far off."]}, "run_times": {"this_property": ["r²SCAN+rVV10 finite-difference Γ-point phonons with their ground state (10 atoms, 120 k-points): 2.0 min on 16 vCPUs (AMD EPYC).", "r²SCAN DFPT permittivity and Born charges with their ground state (10 atoms, 120 k-points, 1,215-point k-mesh for the density and further k-points of its own for the field's response): 4.1 min on 16 vCPUs (AMD EPYC).", "r²SCAN+rVV10 single point with band energies, 2 runs (10 atoms, 120 k-points, bands at 56 k-points): 13 to 15 s each on 16 vCPUs (AMD EPYC).", "Together these used 1.8 vCPU-hours."]}}